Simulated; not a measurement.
{"formula": "In2TeSe4", "space_group": "I4/m", "property": "point defect", "of": {"defect": "interstitial Se"}, "method": {"name": "HSE06 supercell at one k-point, with the atoms held where r²SCAN+rVV10 left them after a search in PBEsol, and corrected for its size", "program": "VASP 6.6.1, with our DFT code for the band gap and the permittivities, and pydefect 0.10.1 for the correction", "known_error": "This sort of defect wasn't checked systematically, but donors' levels deeper than 0.1 eV were 0.3 eV from measured ones on average, and anion vacancies' 0.5 eV."}, "notes": ["Charges from +2 to −2 were calculated, in a supercell of 56 atoms whose images lie 12.8 Å apart. There, at one mean-value k-point, away from Γ, VASP relaxed 16 defect structures with PBEsol, and then, with r²SCAN+rVV10, the best at each charge that the defect held. A relaxation stops, often at its first step in the second functional, once it is predicted to gain under 4 meV more in the first or 8 meV in the second, and that gain is counted. One that runs out of steps may have up to 50 meV left. The size correction (after Kumagai and Oba) uses a static permittivity of 10 to 23 by axis.", "VASP then ran HSE06 on six of the defect's structures and on the perfect cell, with the atoms held. Those are the states that were stable in r²SCAN or might become so, and the hybrid hasn't tested any other charge. The valence-band top is the perfect cell's highest level, moved by r²SCAN's step from its k-point to the true top, and the gap of 2.1 eV is HSE06's by our DFT code. These values leave out spin–orbit coupling, which hardly changes the ground state's gap.", "Only its likeliest places were calculated, so a lower one may have been missed. Only the nearest neighbours are listed, so longer bonds may be left out.", "The remaining notes are on the crystal's structure and ground state.", "The gap in r²SCAN+rVV10 is typically 20 to 30% too narrow, by our tests."], "caution": "Some of these results are doubtful; see the notes after them.", "values": {"host_band_gap_eV": 2.05, "stable_charges": [2, 0, -2], "further_charges_may_be_stable": true, "transition_levels": [{"charges": "+2/0", "above_valence_band_eV": 0.57, "below_conduction_band_eV": 1.48}, {"charges": "0/-2", "above_valence_band_eV": 1.83, "below_conduction_band_eV": 0.22}]}, "structure": {"cell": {"a": 7.566, "c": 6.965}, "sites": [["In", "4d", 0, 0.5, 0.25], ["Te", "2a", 0, 0, 0], ["Se", "8h", 0.1891, 0.3236, 0]], "relaxed_in": "r²SCAN+rVV10", "starting_structure": "a calculated one from the Alexandria database"}, "ground_state": {"method": "r²SCAN+rVV10", "program": "our DFT code", "energy_above_hull_meV_per_atom": 0, "magnetic_order": "none"}, "notes_on_the_results": {"notes": ["As the Fermi level rises through the gap, the defect's charge goes from +2 to 0, then −2. (+2/0) lies 0.57 eV above the valence-band top and 1.48 eV below the conduction-band bottom. It takes more than one electron at once, but there the charge +1 lies 0.06 eV higher, so near that a negative U isn't shown. (0/−2) lies 1.83 eV above the valence-band top and 0.22 eV below the conduction-band bottom. It takes more than one electron at once (negative U), and there the charge −1 lies 0.12 eV higher.", "Counting from the valence-band top, the study from r²SCAN+rVV10's energies, in the same gap, has (+2/+1) at 0.58 eV; (+1/0) at 0.58 eV; (0/−2) at 1.72 eV.", "At a charge of −2, it has 1 Te at 2.50 Å and 1 In at 2.70 Å, and one Te atom has moved 0.9 Å away from it. At a charge of 0, it has 1 Se at 2.38 Å and 1 In at 2.59 Å, and one Se atom has moved 1.0 Å away from it. At a charge of +2, it has 4 Se at 2.65 to 3.18 Å and 1 Te at 2.70 Å.", "That near the conduction-band bottom, and at so high a charge, (0/−2) may not lie in the gap at all, given the error of the correction for the cell's size. Not every starting structure settled in the search for a distortion that traps a hole at a charge of −2, so a lower state at a charge of −1 may have been missed."]}, "run_times": {"this_property": ["Our DFT code, r²SCAN single point, 2 runs (7 atoms): 5 s (45 k-points) and 33 s (192 k-points) on 4 vCPUs (Intel Xeon Platinum 8488C).", "Our DFT code, r²SCAN single point with band energies, 5 runs (7 atoms): from 5 s (45 k-points, bands at 43 k-points) to 15 s (45 k-points, bands at 57 k-points) on 4 vCPUs, summing to 53 s.", "Our DFT code, HSE06 single point with band energies (7 atoms, 45 k-points, bands at 7 k-points): 72 s on 16 vCPUs (Intel Xeon).", "Our DFT code, r²SCAN DFPT Γ-point phonons, permittivity and Born charges with their ground state (7 atoms, 72 k-points, 6×6×6 k-mesh for the density and further k-points of its own for the field's response): 3.3 min on 4 vCPUs (Intel Xeon Platinum 8375C).", "pydefect, finite-size charge corrections, 26 runs: 1 to 4 s each on 4 vCPUs (AMD EPYC), summing to 65 s.", "Its runs, timed or not, include those on the perfect crystal, and the semilocal search for the defect's structures."]}}